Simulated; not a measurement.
{"formula": "Rb3PbIn3O8", "space_group": "R-3m", "property": "spin–orbit splittings at the band edges", "method": {"name": "r²SCAN with spin–orbit coupling", "program": "dft", "known_error": "In our tests on 11 semiconductors with no atom heavier than tellurium, r²SCAN's split-off energies were typically 5% under the measured ones (in Carrier and Wei, arXiv:cond-mat/0403409), while its gaps are usually too narrow, and its spin splittings have had only one test against measurement (Sakano et al., arXiv:1205.3005)."}, "notes": ["The bands, and so the gap, were made self-consistent with spin–orbit coupling, with no atom moved.", "The crystal has an inversion, which with time reversal keeps every level twofold, so no band's spins are split.", "Coordinates of k are in the reciprocal axes of the conventional cell.", "The remaining notes are on the crystal's structure and ground state.", "The gap of an oxide of Zn, Cd, In or tetravalent Sn in r²SCAN is often half the real one."], "structure": {"cell": {"a": 6.637, "c": 19.614}, "sites": [["Rb", "9d", 0.5, 0, 0.5], ["In", "9e", 0.5, 0, 0], ["Pb", "3a", 0, 0, 0], ["O", "6c", 0, 0, 0.2771], ["O", "18h", 0.1653, 0.8347, 0.0571]], "relaxed_in": "r²SCAN", "starting_structure": "a guess, made by putting other elements into a known structure and scaling its cell"}, "values": {"r²SCAN_gap_without_the_coupling_eV": 2.16, "r²SCAN_gap_with_the_coupling_eV": 2.17, "valence_top_at": "zone-boundary point k = (0, 0, 1.5)", "conduction_bottom_at": "Γ", "valence_spin_splitting_meV": 0, "valence_spin_splitting_coefficient_α_eV_Å": 0, "conduction_spin_splitting_meV": 0, "conduction_spin_splitting_coefficient_α_eV_Å": 0}, "ground_state": {"method": "r²SCAN", "program": "dft", "energy_above_hull_meV_per_atom": 2, "magnetic_order": "none"}, "notes_on_the_results": {"notes": ["Without the coupling, neither edge is a threefold level that lies clear of the other bands, so no split-off energy is given."]}, "run_times": {"this_property": ["r²SCAN+SOC single point with band energies (15 atoms, 50 k-points, with a search for the band edges over many further k-points): 20 s on 16 vCPUs (Intel Xeon)."]}}